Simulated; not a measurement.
{"formula": "U(P2S6)2", "space_group": "I4_1/a", "property": "refractive index and optical absorption", "method": {"name": "r²SCAN+rVV10 by independent particles, moved to HSE06's gap, without excitons, local fields, phonons or spin–orbit coupling", "program": "dft", "known_error": "We have no test on magnets, and in our tests on 54 other crystals with direct gaps over 1.2 eV, it missed the refractive index measured below the gap by 3% on average."}, "notes": ["Spin–orbit coupling, which is left out, splits a partly filled f shell, and may change the gap and this spectrum markedly.", "The onsets share the error of HSE06's gap. We have no test on such magnets, and in our tests on four magnetic dioxides of actinides HSE06 missed the measured gap by 0.3 eV on average.", "Coordinates of k are in the reciprocal axes of the conventional cell.", "The remaining notes are on the crystal's structure and ground state.", "A partly filled 5f shell has several states in r²SCAN, and a calculation can end in one that is up to 0.1 eV per atom above the lowest, with another gap and another ranking of the magnetic orders.", "The ground state's moments on uranium are the spins alone, without the orbital moments that spin–orbit coupling brings. The real moments on uranium, and their order, may be quite different, or they may vanish.", "r²SCAN puts the filled 5f levels of uranium too high and the empty ones too low, so the real gap may be much wider than r²SCAN's.", "With spin–orbit coupling a gap in r²SCAN+rVV10 is usually too narrow, so it needn't be nearer the real one than the gap without.", "r²SCAN+rVV10 can choose the wrong magnetic order, or give one to a crystal that really has none."], "caution": "Some of these results are doubtful; see the notes after them.", "values": {"refractive_index_at_long_wavelengths": 2.25, "electronic_permittivity": 5.04, "refractive_index_at_589_nm": 2.34, "refractive_index_at_589_nm_by_polarisation": {"across c": 2.25, "along c": 2.49}, "birefringence_at_long_wavelengths": 0.206, "birefringence_at_589_nm": 0.247, "abbe_number": null, "onset_of_direct_absorption_at_1_per_μm_eV": 2.64, "onset_above_band_gap_eV": 0.02, "onset_of_direct_absorption_at_10_per_μm_eV": 4.26, "direct_absorption_at_589_nm_per_μm": 0, "efficiency_of_an_ideal_solar_cell_0.5_μm_thick_by_direct_absorption_percent": 4.9}, "structure": {"origin_choice": 2, "cell": {"a": 12.915, "c": 9.859}, "sites": [["U", "4a", 0, 0.25, 0.125], ["P", "16f", 0.0054, 0.0661, 0.3805], ["S", "16f", 0.0654, 0.4175, 0.5741], ["S", "16f", 0.082, 0.3687, 0.9029], ["S", "16f", 0.0955, 0.4305, 0.2272]], "relaxed_in": "r²SCAN+rVV10", "starting_structure": "a calculated one from the Materials Project"}, "ground_state": {"method": "r²SCAN+rVV10", "program": "dft", "energy_above_hull_meV_per_atom": 0, "magnetic_order": "ferromagnetic", "kind_of_order_is_decided_in_this_method": false}, "notes_on_the_results": {"notes": ["Every transition is moved up by 1.79 eV, which makes the least direct gap 2.63 eV, as in HSE06. That is also its band gap.", "The transition across r²SCAN+rVV10's least direct gap, at a point near k = (1, 0, 0.19), is forbidden or nearly so: its Kane energy 2|p|²/m is under 0.01 eV. The first transition at that point whose mean Kane energy is 1 eV or more lies 2.18 eV higher.", "The polarisations' onsets lie close together: their spread, from where one reaches 1 per μm to where all do, is 0.05 eV.", "Up to 10 eV, the mean ε₂, smoothed, has peaks of 4.9 at 5.7 eV and 6.3 at 7.6 eV.", "The mean index rises by 0.0870 from 656 to 486 nm, for an Abbe number of 15.4, which doesn't count, since the crystal absorbs at or near those wavelengths.", "Sunlight (AM1.5G) offers 4.8 mA/cm² above the band gap of 2.63 eV, of which a film 500 nm thick on a mirror, with no reflection at its front, absorbs 2.3. With only the radiative loss of a perfect absorber with that gap, a film's efficiency would be 4.9%. That is as uncertain as the absorption near the edge.", "The shift exceeds the gap that it corrects, so the strength of the absorption near the edge is uncertain. Where that absorption is strong, the index is uncertain too, even at long wavelengths. In a magnet one shift for all transitions is crude, and those within an ion's own shell, which colour many such crystals, are missing. Its magnetic order, with its orbitals, has less symmetry than the given structure, and so adds to any difference between polarisations. Domains, or warmth, would average that part out. Local fields, which are strong in a molecule or a molecular ion, would lower the index most along its bonds, and can halve the birefringence. With uranium, spin–orbit coupling could lower the edge by anything from almost nothing to about 1.2 eV, depending on which states form it. If p, d or f levels of uranium form a band edge, spin–orbit coupling mixes them, which can brighten a weak or forbidden transition, though not one that parity forbids. r²SCAN+rVV10 misplaces the f levels of uranium, so the transitions from or to them are unreliable.", "The order of its spins splits polarisations that the given structure makes alike, so the spread of the onsets is unsure, and the birefringence may owe something to that order.", "The remaining notes are on the crystal's structure and ground state.", "The magnetic order is undecided, since the lowest states are too close to rank with confidence.", "A distortion to a lower symmetry strains the crystal by up to 0.3% and shifts atoms by up to 0.02 Å, which is averaged out in the structure that is given."]}, "run_times": {"this_property": ["HSE06 single point with band energies, 2 runs (34 atoms, 16 k-points, bands at 5 k-points, spin-polarised): 13 to 19 min each on 32 vCPUs (AMD EPYC).", "PBEsol+U single point, 2 runs (34 atoms, 9 k-points, spin-polarised): 38 to 89 s each on 4 vCPUs (AMD EPYC).", "PBEsol+U search for the lowest filling of the orbitals (34 atoms, 9 k-points, spin-polarised, light settings): 5.6 min on 4 vCPUs (AMD EPYC).", "r²SCAN+rVV10 single point with independent-particle optics, 2 runs (34 atoms, 45 k-points, spin-polarised): 2.6 min (1 k-point for the optics, 74 empty bands) and 51 min (174 empty bands) on 16 vCPUs (AMD EPYC).", "Together these used 32 vCPU-hours."]}}